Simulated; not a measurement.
{"molecule": "MoSF", "what": "The cross section and rate for the ionisation of fluorosulfidomolybdenum by electrons, with its polarisability, in the gas", "formula": "FMoS", "about": "Each species is calculated as one molecule in vacuum, in its lowest form found. Molecules are chosen to fill series, and some have never been made.", "series": ["The ions of MoFX (X doubly bound), in the gas", "The ions of MoSFₙ, in the gas"], "method": {"structure": "The lowest form found of the neutral, a quartet, from starts that the learned potential OrbMol-v2 proposed. It was relaxed in ωB97X-D3(BJ), in PySCF.", "cross_section": "The binary-encounter-Bethe (BEB) model of Kim and Rudd (Phys. Rev. A 50, 3954), a formula with no fitted constant, on the binding and kinetic energies of Hartree–Fock orbitals from PySCF 2.15.1. Those are in def2-TZVP. The level with the largest share (91%) of the orbital that ωB97X-D3(BJ)'s ion lacks is moved to ωB97M-V's vertical ionisation energy, as is any that lies above that, and the others keep Hartree–Fock's energies, which are often too deep. The rates depend strongly on those levels, so they're rougher than the peak. It's the total over all the ions that a collision gives, but leaves out excitation followed by autoionisation. Orbitals of like energies are listed together. Atoms beyond Ne have that basis uncontracted, and SBKJC core potentials, after Huo and Kim (Chem. Phys. Lett. 319, 576). Ionisation from those cores is left out.", "on_G₀W₀'s_levels": "The same sum, on ωB97X-D3(BJ)'s orbitals in that basis, with their binding energies from PySCF's G₀W₀ (density-fitted, by analytic continuation), and with no level moved. Each estimates a band of the photoelectron spectrum, without spin–orbit coupling, though beyond about 20 eV a real band often breaks up into satellites. Levels that DFT puts deeper than 40 eV only keep DFT's energies, and are marked so. A level's make-up is Löwdin's, in the free atoms' orbitals. Each spin has levels of its own, which only roughly stand for the ion's multiplets.", "dipole_and_polarisability": "ωB97M-V without its VV10 term, in PySCF, with all electrons in x2c-TZVPPall and diffuse functions. The polarisability is the electronic part alone, from the dipole in small static fields."}, "checks_against_measurements": ["On 1 measured peak cross section of a transition metal's compound, BEB on Hartree–Fock's levels is off by 0.30 Å² (2.0%), but that is too few to judge. BEB on G₀W₀'s levels is off by 9.7%.", "The rates, and the cross sections away from the peak, aren't checked.", "On 23 measured first photoelectron bands of transition metals' compounds (mostly closed shells), G₀W₀ is off by a mean of 0.25 eV (2.6%) and at most 0.7 eV, which passes the limit of 5% that was set beforehand. Their deeper levels aren't checked.", "On 16 measured polarisabilities (of hydrides, halides, three metallocenes and OsO4), ωB97M-V is off by a mean of 0.31 Å³ (3.6%), which passes the limit of 6% that was set beforehand, as do its trends. It had no case like this one, so this counts as unchecked."], "doubts": ["Some of these results are doubtful; see the notes after them."], "vertical_ionisation_energy_eV": {"ωB97M-V": 8.66, "PBE0-D3(BJ)": 8.75, "r²SCAN-D4": 8.78, "B2GP-PLYP-D3(BJ)": 8.83, "CCSD(T)": 8.73}, "Hartree–Fock_orbitals_[binding_eV,kinetic_eV,electrons]": [[9.4, 26.0, 1, "moved to the ionisation energy"], [10.4, 28.5, 1], [11.2, 48.3, 1], [11.4, 21.1, 1], [12.1, 27.7, 1], [12.4, 19.8, 1], [12.4, 50.1, 2], [12.6, 44.4, 1], [16.4, 79.0, 2], [16.9, 76.3, 2], [17.4, 78.6, 2], [23.4, 17.0, 1], [25.8, 15.2, 1], [40.8, 105.8, 2], [48.0, 51.5, 2], [50.0, 50.1, 1], [54.7, 49.6, 3], [80.6, 33.1, 1], [85.3, 32.5, 1], [714.0, 1013.4, 2]], "BEB_cross_section_Å²": {"10 eV": 0.144, "12 eV": 0.52, "15 eV": 1.76, "20 eV": 3.73, "30 eV": 6.35, "50 eV": 8.36, "70 eV": 8.82, "100 eV": 8.64, "200 eV": 7.01, "500 eV": 4.22, "1000 eV": 2.59}, "its_peak": {"eV": 76, "Å²": 8.84}, "BEB_rate_coefficient_for_Maxwellian_electrons_m³_per_s": {"kT = 2 eV": {"value": 3.1e-16, "with_the_methods'_highest_and_lowest_ionisation_energies": [3e-16, 3.1e-16]}, "kT = 3 eV": {"value": 2.3e-15, "with_the_methods'_highest_and_lowest_ionisation_energies": [2.2e-15, 2.3e-15]}, "kT = 5 eV": {"value": 1.4e-14, "with_the_methods'_highest_and_lowest_ionisation_energies": [1.3e-14, 1.4e-14]}, "kT = 10 eV": {"value": 6.6e-14, "with_the_methods'_highest_and_lowest_ionisation_energies": [6.5e-14, 6.6e-14]}}, "on_G₀W₀'s_levels": {"G₀W₀_levels_[binding_eV,kinetic_eV,electrons,make-up]": [[8.8, 28.4, 1, "35% Mo 5s, 30% Mo 4d"], [9.8, 43.9, 1, "62% Mo 4d, 27% S 3p"], [9.9, 49.9, 1, "71% Mo 4d"], [10.5, 24.9, 1, "80% S 3p"], [10.8, 23.5, 1, "76% S 3p"], [11.0, 37.4, 2, "53% Mo 4d, 40% S 3p"], [11.3, 31.9, 1, "71% S 3p"], [11.6, 40.4, 1, "51% S 3p, 32% Mo 4d"], [14.7, 77.7, 3, "88% F 2p"], [14.9, 76.1, 1, "84% F 2p"], [15.5, 79.0, 2, "80% F 2p"], [20.7, 15.6, 2, "84% S 3s"], [35.3, 107.8, 2, "91% F 2s"], [45.1, 51.0, 2, "100% Mo 4p", "DFT's"], [46.5, 49.5, 1, "95% Mo 4p", "DFT's"], [47.8, 50.1, 3, "98% Mo 4p", "DFT's"], [72.9, 33.2, 1, "98% Mo 4s", "DFT's"], [74.8, 33.1, 1, "98% Mo 4s", "DFT's"], [673.3, 1012.9, 2, "100% F 1s", "DFT's"]], "BEB_cross_section_Å²": {"10 eV": 0.128, "12 eV": 0.872, "15 eV": 2.4, "20 eV": 4.73, "30 eV": 7.71, "50 eV": 9.85, "70 eV": 10.3, "100 eV": 10.0, "200 eV": 8.02, "500 eV": 4.78, "1000 eV": 2.92}, "its_peak": {"eV": 72, "Å²": 10.3}, "BEB_rate_coefficient_for_Maxwellian_electrons_m³_per_s": {"kT = 2 eV": 4.3e-16, "kT = 3 eV": 3.1e-15, "kT = 5 eV": 1.8e-14, "kT = 10 eV": 8.1e-14}, "agreement": "Its first level, at 8.83 eV, is 2% above ωB97M-V's vertical ionisation energy. Its peak is 17% above that on Hartree–Fock's levels, and its rate at kT = 3 eV is 34% above theirs."}, "in_ωB97M-V": {"dipole_moment_D": 1.73, "mean_polarisability_Å³": 9.61}, "atoms_in_ωB97X-D3(BJ)_Å": "Mo 0.000 0.000 0.000; S 1.975 0.465 0.484; F -1.536 0.752 -0.791", "notes_on_the_results": {"doubts": ["In the reference determinant of CCSD(T), MoSF⁺ at the neutral's structure is a mixture of spins (⟨S²⟩ is 2.27, against 2.00 for a pure triplet), which makes CCSD(T) and B2GP-PLYP-D3(BJ) less sure."]}, "run_times": ["ωB97X-D3(BJ) relaxations of a neutral species, with its vibrations, and its single points in four functionals and with spin–orbit coupling, and its ions at that structure, its Hartree–Fock orbitals and its dipole in small fields, in PySCF (3 atoms): 505 s on 4 vCPUs (AMD EPYC).", "ωB97X-D3(BJ) single points of a neutral and its cation, with the neutral's Hartree–Fock orbitals and G0W0 levels, in PySCF (3 atoms): 36 s on 4 vCPUs (Intel Xeon)."]}